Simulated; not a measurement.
{"formula": "Gd3NbO7", "space_group": "Pc", "property": "orbital make-up of the electronic states", "method": {"name": "r²SCAN, with Löwdin's projections of the states", "program": "our DFT code", "known_error": "In our tests on 61 crystals, our DFT code and VASP agreed within 0.05 eV on a centre and 1 point on a share nine times in ten, but another choice of orbitals often changes a share by 10 to 60% of itself, and typically moves a centre by 0.1 eV, or by 0.3 for an early metal's d and 0.7 for a metal's p."}, "notes": ["Our DFT code projects the states on free atoms' orbitals, made orthogonal by Löwdin's method, and our own script averages over energy, so counts and shares are approximate.", "A shell's centre is the mean energy of the middle 80% of its filled states, over all its element's atoms, and its marks are the means around their 10% and 90% points. Its count includes its share of the bonds, so a formally empty shell has one too.", "What a shell has below the lowest energy that is counted, as in the 2s bands of N, O and F, is left out, so its count can be short.", "r²SCAN puts Gd's filled 4f states about 3 eV too high, and its empty ones too low.", "Energies are from the valence-band top, and states are counted down to −12 eV. A shell may have gaps between its marks, so its centre is a mean and needn't be a level. Weight in a distant band can pull a mark far out, and the centre too.", "The shares of the highest filled and the lowest empty state are means over any states that are degenerate with them. Those within 0.3 eV can differ, since a flatter band nearby can outweigh that state.", "The rest of the states lies in shells that aren't named, such as most elements' outer s, or in no orbital, as between the atoms. Most metals' empty p shells aren't projected on, so their neighbours' counts and shares take in part of that weight.", "The d shell of Gd is wide enough to take in part of the neighbours' states, so its weight in the filled states can be too high.", "These states are calculated without spin–orbit coupling, which would split Gd 4f.", "The remaining notes are on the crystal's structure and ground state.", "In a wide-gap oxide of Ti, V, Nb, Ta, Mo or W, the gap in r²SCAN is typically 0 to 15% below the measured edge of absorption, by our tests.", "r²SCAN can choose the wrong magnetic order, or give one to a crystal that really has none."], "caution": "The crystal's structure or ground state is in some doubt; see the notes after the results.", "values": {"filled_shells": {"Gd 5d": {"electrons_per_atom": 1.2, "centre_eV": -2.59, "lower_mark_eV": -4.1, "upper_mark_eV": -1.1}, "Gd 4f": {"electrons_per_atom": 7.1, "centre_eV": -2.34, "lower_mark_eV": -2.9, "upper_mark_eV": -1.5}, "Nb 4d": {"electrons_per_atom": 2.5, "centre_eV": -3.93, "lower_mark_eV": -4.7, "upper_mark_eV": -2.3}, "O 2p": {"electrons_per_atom": 4.9, "centre_eV": -2.22, "lower_mark_eV": -4.1, "upper_mark_eV": -0.7}}, "shares_within_0.3_eV_of_the_valence_band_top_percent": {"O 2p": 79, "Gd 4f": 13, "Gd 5d": 4, "the rest": 3}, "shares_within_0.3_eV_of_the_conduction_band_bottom_percent": {"Nb 4d": 69, "O 2p": 18, "Gd 5d": 7, "Gd 4f": 3, "the rest": 4}, "shares_of_the_highest_filled_state_percent": {"O 2p": 79, "Gd 4f": 15, "Gd 5d": 3, "the rest": 3}, "shares_of_the_lowest_empty_state_percent": {"Nb 4d": 71, "O 2p": 17, "Gd 5d": 8, "Gd 4f": 2, "the rest": 3}}, "structure": {"cell": {"a": 8.136, "b": 5.625, "c": 7.661, "beta": 117.95}, "sites": [["Gd", "2a", 0, -0.0044, 0], ["Gd", "2a", 0.216, 0.4768, 0.925], ["Gd", "2a", 0.4596, 0.0336, 0.3705], ["Nb", "2a", 0.6799, 0.4696, 0.7449], ["O", "2a", 0.1255, 0.1167, 0.8066], ["O", "2a", 0.2082, 0.2859, 0.185], ["O", "2a", 0.4048, 0.2482, 0.6321], ["O", "2a", 0.5115, 0.268, 0.1157], ["O", "2a", 0.6728, 0.349, 0.5101], ["O", "2a", 0.7404, 0.185, 0.9055], ["O", "2a", 0.9183, 0.3873, 0.3539]], "relaxed_in": "r²SCAN", "starting_structure": "a calculated one from the Alexandria database"}, "ground_state": {"method": "r²SCAN", "program": "our DFT code", "energy_above_hull_meV_per_atom": 116, "magnetic_order": "antiferromagnetic", "kind_of_order_is_decided_in_this_method": false}, "notes_on_the_results": {"notes": ["The remaining notes are on the crystal's structure and ground state.", "The crystal's relaxation moved far from the starting structure.", "The crystal lies 116 meV per atom above another structure of this formula, one from the Materials Project in space group C222_1.", "The magnetic order is undecided, since the lowest states are too close to rank with confidence.", "The gap depends on the order: in r²SCAN and on the same k-points, another state, with a net moment of 7.0 μB per formula unit, has a gap that is 0.12 eV narrower."]}, "run_times": {"this_property": ["Our DFT code, r²SCAN single point with density of states (22 atoms, 80 k-points, 640-point k-mesh for the density of states, spin-polarised): 7.0 min on 16 vCPUs (AMD EPYC)."]}}